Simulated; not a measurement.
{"formula": "SiO2", "space_group": "I-42d", "property": "point defect", "of": {"defect": "interstitial Cu"}, "method": {"name": "r²SCAN supercell at one k-point, searched from several starting structures in PBEsol, corrected for its size, and set against HSE06's band edges", "program": "VASP 6.6.1, with our DFT code for the band edges and the permittivity, and pydefect 0.10.1 for the correction", "known_error": "This sort of defect wasn't checked systematically, but donors' levels deeper than 0.1 eV were 0.4 eV from measured ones on average, and anion vacancies' 0.6 eV; formation energies were 0.5 eV off for Schottky and Frenkel pairs, nearly all in halides, and a like calculation of neutral oxygen vacancies was 0.8 eV off."}, "notes": ["Charges from +3 to −3 were calculated, in a supercell of 48 atoms whose images lie 9.9 Å apart. There, at one mean-value k-point, away from Γ, VASP relaxed 13 defect structures with PBEsol, and then, with r²SCAN, the best at each charge that the defect held. A relaxation stops, often at its first step in the second functional, once it is predicted to gain under 4 meV more in the first or 8 meV in the second, and that gain is counted. One that runs out of steps may have up to 50 meV left. The size correction (after Kumagai and Oba) uses a static permittivity of 3.7 to 3.9 by axis.", "Each charge's spin was chosen in PBEsol, at a k-point that splits degenerate levels, so a higher one may be the true one. Only the nearest neighbours are listed, so longer bonds may be left out.", "The remaining notes are on the crystal's structure and ground state.", "A real form can lie above another if it is made at high pressure or temperature. DFT can also misrank two forms, as r²SCAN puts rutile above anatase, and hcp Co above bcc.", "The gap in r²SCAN is typically 20 to 30% too narrow, by our tests."], "caution": "Some of these results are doubtful; see the notes after them.", "structure": {"cell": {"a": 4.951, "c": 7.315}, "sites": [["Si", "4a", 0, 0, 0], ["O", "8d", 0.0972, 0.25, 0.125]], "relaxed_in": "r²SCAN", "starting_structure": "a calculated one from the Materials Project"}, "values": {"stable_charges": null, "transition_levels": null, "formation_energy_with_fermi_level_at_valence_band_top_eV": null, "formation_energy_with_fermi_level_in_mid_gap_eV": null}, "ground_state": {"method": "r²SCAN", "program": "our DFT code", "energy_above_hull_meV_per_atom": 6, "magnetic_order": "none"}, "notes_on_the_results": {"notes": ["The band edges are HSE06's, by our DFT code, 7.7 eV apart. Aligned by the mean electrostatic potential, HSE06's valence-band top lies 0.89 eV below r²SCAN's, and its conduction-band bottom 0.27 eV above r²SCAN's, whose gap is 6.55 eV with the supercell's settings. Unless it is said below, a deep level stays put while those edges move, so its depth changes by that edge's shift.", "The defect's levels aren't settled, since at a charge of +3, +2, −2 and −3 the whole cell rearranged. Started from the same rearrangement, the perfect supercell gains nothing that matters in PBEsol, so the rearrangement is the defect's own, and reaches too far for this cell.", "The study goes on without counting those runs of the defect, so none of the numbers below is settled. That leaves no calculated state at a charge of +3, +2, −2 and −3, though one there may be stable. It may lie far lower, so any formation energy below may be far too high, and any charge beyond those that were calculated is a guess. As the Fermi level rises through the gap, the defect's charge goes from +1 to 0, then −1. (+1/0) lies 5.61 eV above the valence-band top and 2.10 eV below the conduction-band bottom. (0/−1) lies 6.43 eV above the valence-band top and 1.28 eV below the conduction-band bottom.", "At a charge of +1, it has 2 O at 2.03 Å. At a charge of 0, with one unpaired electron and 61% of the atoms' spin on one Cu, it has 6 O at 2.55 to 3.11 Å and 4 Si at 3.06 to 3.10 Å. At a charge of −1, it has 1 Si at 2.37 Å and 3 O at 2.61 to 2.84 Å, and 3 O atoms have moved 0.6 to 0.8 Å off their sites.", "Formation energy, not settled: 2.24 eV with the Fermi level in mid-gap (−1.61 eV at the valence-band top and 2.72 eV at the conduction-band bottom), under the conditions of growth that favour the defect most, with a chemical potential, counted from the element at 0 K, of 0.00 eV for Cu, in equilibrium with elemental Cu. Where the energy is below zero, the defect would form until it had moved the Fermi level.", "At a charge of 0 the defect can capture a hole from the valence-band top, which frees 5.61 eV. Its luminescence isn't settled, since its levels aren't, so these numbers are only for information. The atoms then move, by 8.1 amu^½ Å in mass-weighted distance, and give 1.39 eV to phonons, so the emission peaks at 4.21 eV. Of that relaxation, 0.42 eV is the correction for the cell's size, mostly for the ions' polarisation beyond it. The motion and its forces are only those within the cell. By the forces that set off that motion, the phonons' mean energy is 56 meV, and so the Huang–Rhys factor is 25. That makes the band 0.66 eV wide at half its height in the cold, and 0.74 eV at 300 K. The two states' parabolas cross 3.2 eV up, which is the classical barrier to capture without light. Any error in HSE06's gap passes into these energies.", "At a charge of +3, +2, −1, −2 and −3 at least one starting structure didn't settle, or rearranged the whole cell, and is left out. Where Cu has a partly filled d or f shell, its levels are less sure, since r²SCAN misplaces such a shell.", "These further numbers aren't settled. States at a charge of +3, +2, −2 and −3 aren't counted, since the whole cell rearranged. If they are counted, then by r²SCAN's own states, at +3, +2, +1, 0, −1, −2 and −3, (+2/+1) lies 1.15 eV above the valence-band top, the uncounted state at a charge of +3 misses being stable by 1.06 eV, the uncounted state at a charge of −2 misses being stable by 1.10 eV and the uncounted state at a charge of −3 misses being stable by 1.79 eV.", "The remaining notes are on the crystal's structure and ground state.", "The crystal lies 6 meV per atom above another structure of this formula, a measured one (COD 9005017) in space group P3_221."]}, "run_times": {"this_property": ["Our DFT code, r²SCAN single point (6 atoms, 5×5×5 k-mesh): 5 s on 4 vCPUs (AMD EPYC).", "Our DFT code, HSE06 single point (6 atoms, 75 k-points): 6 s on 16 vCPUs (AMD EPYC).", "Our DFT code, r²SCAN single point with band energies (6 atoms, 6×6×6 k-mesh, bands at 4 k-points): 5 s on 4 vCPUs (AMD EPYC).", "Our DFT code, r²SCAN DFPT Γ-point phonons, permittivity and Born charges with their ground state (6 atoms, 5×5×5 k-mesh, further k-points of its own for the field's response): 15 s on 4 vCPUs (AMD EPYC).", "pydefect, finite-size charge corrections, 19 runs: 1 to 4 s each on 4 vCPUs, summing to 40 s.", "Its runs, timed or not, include those on the perfect crystal, and any on an element, but not those behind its hull of competing phases."]}}